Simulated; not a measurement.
{"formula": "CaRh2GaSi", "space_group": "P4/nmm", "property": "electric field gradients and quadrupole couplings", "method": {"name": "r²SCAN", "program": "dft", "known_error": "In our tests on 74 crystals, 83 quadrupole couplings of various elements lay typically 10% from the measured ones, and within 25% four times in five, though small ones can be far off."}, "notes": ["The gradients are for atoms at rest. Vzz is the tensor's principal value of largest size. A coupling is the size of eQVzz/h, for the isotope's tabulated quadrupole moment Q (Stone, IAEA, INDC(NDS)-0833, 2021). A site's number counts its element's sites in the structure's order."], "caution": "Some of these results are doubtful; see the notes after them.", "structure": {"origin_choice": 2, "cell": {"a": 4.135, "c": 10.005}, "sites": [["Ca", "2c", 0.25, 0.25, 0.2479], ["Rh", "2a", 0.75, 0.25, 0], ["Rh", "2c", 0.25, 0.25, 0.6442], ["Ga", "2b", 0.75, 0.25, 0.5], ["Si", "2c", 0.25, 0.25, 0.8799]], "relaxed_in": "r²SCAN", "starting_structure": "a calculated one from the Open Quantum Materials Database"}, "values": {"sites": {"Ca": {"Vzz_1e21_V_per_m2": 1.3, "asymmetry": 0.0, "isotope": "43Ca", "quadrupole_coupling_size_MHz": 1.29, "highest_NQR_line_MHz": 0.275}, "Rh1": {"Vzz_1e21_V_per_m2": 5.08, "asymmetry": 0.0}, "Rh2": {"Vzz_1e21_V_per_m2": -3.56, "asymmetry": 0.0}, "Ga": {"Vzz_1e21_V_per_m2": -2.01, "asymmetry": 0.0, "Vzz_axis": "along c", "isotope": "69Ga", "quadrupole_coupling_size_MHz": 8.31, "highest_NQR_line_MHz": 4.16}, "Si": {"Vzz_1e21_V_per_m2": -2.43, "asymmetry": 0.0}}}, "ground_state": {"method": "r²SCAN", "program": "dft", "energy_above_hull_meV_per_atom": 0, "magnetic_order": "none"}, "notes_on_the_results": {"notes": ["By Löwdin's projections, Ga's p orbital along the axis of Vzz holds 0.78 electrons, and the two across it 0.69 each on average. These counts move charge from anions to cations, so they compare only between sites with like neighbours, and to about 0.03 electron. In our tests an imbalance of under 0.2 electron followed the gradient poorly.", "At Ca, Rh1, Rh2 and Si, a coarser mesh of k-points may change the gradient by up to a quarter, or by 0.04 × 10²¹ V/m² where it is small."]}, "run_times": {"this_property": ["r²SCAN single point with electric field gradients, 2 runs (10 atoms): 10 s (1,152 k-points) and 15 s (2,312 k-points) on 16 vCPUs (AMD EPYC).", "r²SCAN single point (10 atoms, 576 k-points): 24 s on 4 vCPUs (AMD EPYC).", "Together these used 8.3 vCPU-minutes."]}}